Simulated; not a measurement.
{"series": "Ga0.75Sc0.25N with 8 X on cation sites, in a cell of 48 formula units, stress-free", "what_changes": "the element X", "about": "These values are gathered from the members' own records, and the series may have further members that aren't given here. A pair of members is compared in the methods that have both. The methods disagree on it if two put it in opposite orders, each by more than any stated margin, and it's otherwise too close to tell if one is within that margin. Signs are counted likewise. A percentage is null where the mean size is within the margin. Agreement between methods doesn't show that they're right.", "quantities": [{"quantity": "the rock salt phase's energy over the wurtzite phase's, in meV per formula unit", "methods_and_checks": ["DFT, from structures that the learned potential PET-MAD proposed. Each semilocal functional has its own relaxations, and any other method is a single point on those of r²SCAN+rVV10. Rock salt's cations are always quasi-random. The nearest checks against measurements follow, for r²SCAN+rVV10. The dopant's share past which rock salt is lower than wurtzite, against where it first appears in films: 33% off on 4 values (mark 25%). This missed our marks. It's 49% against 35 to 40% in AlScN, 37% against 58% in ZnMgO, and 19% against 30% in AlCrN."], "members": [{"member": "B", "note": "No value, as the rock salt phase distorted past our own limit of 0.40 Å rms."}, {"member": "Y", "r²SCAN+rVV10": 280.6, "r²SCAN": 330.2, "PBEsol": 255.6, "LDA": 246.3, "HSE06": 339.3}, {"member": "La", "note": "No value, as the rock salt phase distorted past our own limit of 0.40 Å rms."}, {"member": "Lu", "r²SCAN+rVV10": 265.8, "r²SCAN": 321.6, "PBEsol": 244.9, "LDA": 233.1, "HSE06": 332.0}, {"member": "Gd", "r²SCAN+rVV10": 303.6, "r²SCAN": 345.7, "PBEsol": 280.0, "LDA": 272.1, "HSE06": 360.1}, {"member": "In", "r²SCAN+rVV10": 416.4, "r²SCAN": 473.9, "PBEsol": 405.0, "LDA": 400.6, "HSE06": 491.9}, {"member": "Al", "r²SCAN+rVV10": 411.7, "r²SCAN": 465.5, "PBEsol": 371.6, "LDA": 364.5, "HSE06": 461.4}], "agreement": {"margin": 2.0, "all methods": {"on_each_member's_sign": {"agree": 5, "disagree": 0}, "on_each_pair's_order": {"agree": 10, "disagree": 0}}, "r²SCAN against r²SCAN+rVV10": {"on_each_member's_sign": {"agree": 5, "disagree": 0}, "on_each_pair's_order": {"agree": 10, "disagree": 0}, "mean_difference": 51.8, "mean_absolute_difference_as_percent_of_the_mean_size": 15.4, "mean_absolute_difference_in_changes_between_members_as_percent_of_their_mean_size": 8.6}, "PBEsol against r²SCAN+rVV10": {"on_each_member's_sign": {"agree": 5, "disagree": 0}, "on_each_pair's_order": {"agree": 10, "disagree": 0}, "mean_difference": -24.2, "mean_absolute_difference_as_percent_of_the_mean_size": 7.2, "mean_absolute_difference_in_changes_between_members_as_percent_of_their_mean_size": 14.2}, "LDA against r²SCAN+rVV10": {"on_each_member's_sign": {"agree": 5, "disagree": 0}, "on_each_pair's_order": {"agree": 10, "disagree": 0}, "mean_difference": -32.3, "mean_absolute_difference_as_percent_of_the_mean_size": 9.6, "mean_absolute_difference_in_changes_between_members_as_percent_of_their_mean_size": 15.2}, "HSE06 against r²SCAN+rVV10": {"on_each_member's_sign": {"agree": 5, "disagree": 0}, "on_each_pair's_order": {"agree": 10, "disagree": 0}, "mean_difference": 61.3, "mean_absolute_difference_as_percent_of_the_mean_size": 18.3, "mean_absolute_difference_in_changes_between_members_as_percent_of_their_mean_size": 14.2}}}, {"quantity": "the wurtzite phase's gap, in eV", "methods_and_checks": ["DFT, from structures that the learned potential PET-MAD proposed. Each semilocal functional has its own relaxations, and any other method is a single point on those of r²SCAN+rVV10. The gap counts a defect's level. The nearest checks against measurements follow. The HSE06 gap, against AlScN, AlBN, AlYN and ZnMgO films: 12% off on 13 values (mark 10%); the changes are 39% off; 7 of 8 go the right way. This missed our marks."], "members": [{"member": "B", "r²SCAN+rVV10": 2.57, "r²SCAN": 2.54, "PBEsol": 2.15, "LDA": 2.31, "HSE06": 3.4}, {"member": "Y", "r²SCAN+rVV10": 2.58, "r²SCAN": 2.6, "PBEsol": 2.16, "LDA": 2.3, "HSE06": 3.37}, {"member": "La", "r²SCAN+rVV10": 1.93, "r²SCAN": 1.95, "PBEsol": 1.53, "LDA": 1.62, "HSE06": 2.75}, {"member": "Lu", "r²SCAN+rVV10": 2.7, "r²SCAN": 2.72, "PBEsol": 2.27, "LDA": 2.44, "HSE06": 3.49}, {"member": "Gd", "r²SCAN+rVV10": 2.51, "r²SCAN": 2.52, "PBEsol": 2.08, "LDA": 2.21, "HSE06": 3.31}, {"member": "In", "r²SCAN+rVV10": 2.28, "r²SCAN": 2.29, "PBEsol": 1.88, "LDA": 2.06, "HSE06": 3.07}, {"member": "Al", "r²SCAN+rVV10": 3.15, "r²SCAN": 3.16, "PBEsol": 2.67, "LDA": 2.88, "HSE06": 3.97}], "agreement": {"margin": 0.03, "all methods": {"on_each_member's_sign": {"agree": 7, "disagree": 0}, "on_each_pair's_order": {"agree": 19, "disagree": 0, "too_close_to_tell": 2}}, "r²SCAN against r²SCAN+rVV10": {"on_each_member's_sign": {"agree": 7, "disagree": 0}, "on_each_pair's_order": {"agree": 19, "disagree": 0, "too_close_to_tell": 2}, "mean_difference": 0.00857, "mean_absolute_difference_as_percent_of_the_mean_size": 0.7, "mean_absolute_difference_in_changes_between_members_as_percent_of_their_mean_size": 3.9}, "PBEsol against r²SCAN+rVV10": {"on_each_member's_sign": {"agree": 7, "disagree": 0}, "on_each_pair's_order": {"agree": 20, "disagree": 0, "too_close_to_tell": 1}, "mean_difference": -0.426, "mean_absolute_difference_as_percent_of_the_mean_size": 16.8, "mean_absolute_difference_in_changes_between_members_as_percent_of_their_mean_size": 6.8}, "LDA against r²SCAN+rVV10": {"on_each_member's_sign": {"agree": 7, "disagree": 0}, "on_each_pair's_order": {"agree": 20, "disagree": 0, "too_close_to_tell": 1}, "mean_difference": -0.271, "mean_absolute_difference_as_percent_of_the_mean_size": 10.7, "mean_absolute_difference_in_changes_between_members_as_percent_of_their_mean_size": 8.1}, "HSE06 against r²SCAN+rVV10": {"on_each_member's_sign": {"agree": 7, "disagree": 0}, "on_each_pair's_order": {"agree": 20, "disagree": 0, "too_close_to_tell": 1}, "mean_difference": 0.806, "mean_absolute_difference_as_percent_of_the_mean_size": 31.8, "mean_absolute_difference_in_changes_between_members_as_percent_of_their_mean_size": 4.6}}}, {"quantity": "the barrier to uniform reversal by the layered hexagonal structure, in meV per formula unit", "methods_and_checks": ["DFT, from structures that the learned potential PET-MAD proposed. Each semilocal functional has its own relaxations, and any other method is a single point on those of r²SCAN+rVV10. A barrier is its top over the starting state, so it leaves out the larger climb from any lower structure on the way. Barriers have no measured values. The nearest checks against measurements follow, for r²SCAN+rVV10. The steepest slope of a uniform reversal's energy against its polarisation, in stress-free cells, against alloy films' coercive fields: 4.0 times as large on 9 values (mark 50%). This missed our marks. In clamped AlScN it's 6 times. Films switch by nuclei and moving walls. That slope's relative changes, against those of coercive fields: the changes are 39% off; 12 of 14 go the right way. This met our marks."], "members": [{"member": "B", "r²SCAN+rVV10": 236.1, "r²SCAN": 232.4, "PBEsol": 237.2, "LDA": 249.3, "HSE06": 236.2}, {"member": "Y", "r²SCAN+rVV10": 164.7, "r²SCAN": 174.2, "PBEsol": 143.1, "LDA": 143.6, "HSE06": 170.5}, {"member": "La", "r²SCAN+rVV10": 216.5, "r²SCAN": 221.8, "PBEsol": 189.7, "LDA": 194.7, "HSE06": 219.3}, {"member": "Lu", "r²SCAN+rVV10": 154.1, "r²SCAN": 165.1, "PBEsol": 135.8, "LDA": 134.2, "HSE06": 164.0}, {"member": "Gd", "r²SCAN+rVV10": 181.2, "r²SCAN": 190.2, "PBEsol": 158.3, "LDA": 159.5, "HSE06": 187.9}, {"member": "In", "r²SCAN+rVV10": 242.9, "r²SCAN": 253.8, "PBEsol": 227.6, "LDA": 230.8, "HSE06": 255.4}, {"member": "Al", "r²SCAN+rVV10": 237.1, "r²SCAN": 248.1, "PBEsol": 213.1, "LDA": 214.3, "HSE06": 243.5}], "agreement": {"margin": 2.0, "all methods": {"on_each_member's_sign": {"agree": 7, "disagree": 0}, "on_each_pair's_order": {"agree": 19, "disagree": 2}}, "r²SCAN against r²SCAN+rVV10": {"on_each_member's_sign": {"agree": 7, "disagree": 0}, "on_each_pair's_order": {"agree": 20, "disagree": 0, "too_close_to_tell": 1}, "mean_difference": 7.57, "mean_absolute_difference_as_percent_of_the_mean_size": 4.2, "mean_absolute_difference_in_changes_between_members_as_percent_of_their_mean_size": 12.3}, "PBEsol against r²SCAN+rVV10": {"on_each_member's_sign": {"agree": 7, "disagree": 0}, "on_each_pair's_order": {"agree": 19, "disagree": 1, "too_close_to_tell": 1}, "mean_difference": -18.3, "mean_absolute_difference_as_percent_of_the_mean_size": 9.1, "mean_absolute_difference_in_changes_between_members_as_percent_of_their_mean_size": 22.7}, "LDA against r²SCAN+rVV10": {"on_each_member's_sign": {"agree": 7, "disagree": 0}, "on_each_pair's_order": {"agree": 19, "disagree": 1, "too_close_to_tell": 1}, "mean_difference": -15.2, "mean_absolute_difference_as_percent_of_the_mean_size": 9.3, "mean_absolute_difference_in_changes_between_members_as_percent_of_their_mean_size": 27.7}, "HSE06 against r²SCAN+rVV10": {"on_each_member's_sign": {"agree": 7, "disagree": 0}, "on_each_pair's_order": {"agree": 20, "disagree": 0, "too_close_to_tell": 1}, "mean_difference": 6.31, "mean_absolute_difference_as_percent_of_the_mean_size": 3.1, "mean_absolute_difference_in_changes_between_members_as_percent_of_their_mean_size": 11.2}}}, {"quantity": "the barrier on the lowest free path found, in meV per formula unit", "methods_and_checks": ["DFT, from structures that the learned potential PET-MAD proposed. Each semilocal functional has its own relaxations, and any other method is a single point on those of r²SCAN+rVV10. A barrier is its top over the starting state, so it leaves out the larger climb from any lower structure on the way. On a free path the rows of atoms needn't reverse in step, so its barrier depends on the cell's size. The main method is r²SCAN+rVV10. The other methods have only the saddle that is highest in the main one. Barriers have no measured values. The nearest checks against measurements follow, for r²SCAN+rVV10. The steepest slope of a uniform reversal's energy against its polarisation, in stress-free cells, against alloy films' coercive fields: 4.0 times as large on 9 values (mark 50%). This missed our marks. In clamped AlScN it's 6 times. Films switch by nuclei and moving walls. That slope's relative changes, against those of coercive fields: the changes are 39% off; 12 of 14 go the right way. This met our marks."], "members": [{"member": "B", "r²SCAN+rVV10": 36.1, "r²SCAN": 30.3, "PBEsol": 40.9, "LDA": 43.3, "HSE06": 27.9}, {"member": "Y", "r²SCAN+rVV10": 60.6, "r²SCAN": 58.0, "PBEsol": 55.7, "LDA": 58.4, "HSE06": 56.3}, {"member": "La", "r²SCAN+rVV10": 37.1, "r²SCAN": 32.1, "PBEsol": 32.4, "LDA": 35.4, "HSE06": 30.5}, {"member": "Lu", "r²SCAN+rVV10": 67.3, "r²SCAN": 65.6, "PBEsol": 62.3, "LDA": 64.6, "HSE06": 63.3}, {"member": "Gd", "r²SCAN+rVV10": 60.2, "r²SCAN": 56.8, "PBEsol": 55.2, "LDA": 58.5, "HSE06": 54.2}, {"member": "In", "r²SCAN+rVV10": 91.7, "r²SCAN": 86.9, "PBEsol": 85.4, "LDA": 90.7, "HSE06": 84.7}, {"member": "Al", "r²SCAN+rVV10": 89.7, "r²SCAN": 85.5, "PBEsol": 83.8, "LDA": 88.8, "HSE06": 83.3}], "agreement": {"margin": 2.0, "all methods": {"on_each_member's_sign": {"agree": 7, "disagree": 0}, "on_each_pair's_order": {"agree": 18, "disagree": 1, "too_close_to_tell": 2}}, "r²SCAN against r²SCAN+rVV10": {"on_each_member's_sign": {"agree": 7, "disagree": 0}, "on_each_pair's_order": {"agree": 18, "disagree": 0, "too_close_to_tell": 3}, "mean_difference": -3.93, "mean_absolute_difference_as_percent_of_the_mean_size": 6.2, "mean_absolute_difference_in_changes_between_members_as_percent_of_their_mean_size": 6.6}, "PBEsol against r²SCAN+rVV10": {"on_each_member's_sign": {"agree": 7, "disagree": 0}, "on_each_pair's_order": {"agree": 18, "disagree": 0, "too_close_to_tell": 3}, "mean_difference": -3.86, "mean_absolute_difference_as_percent_of_the_mean_size": 8.3, "mean_absolute_difference_in_changes_between_members_as_percent_of_their_mean_size": 12.8}, "LDA against r²SCAN+rVV10": {"on_each_member's_sign": {"agree": 7, "disagree": 0}, "on_each_pair's_order": {"agree": 18, "disagree": 0, "too_close_to_tell": 3}, "mean_difference": -0.429, "mean_absolute_difference_as_percent_of_the_mean_size": 3.9, "mean_absolute_difference_in_changes_between_members_as_percent_of_their_mean_size": 11.8}, "HSE06 against r²SCAN+rVV10": {"on_each_member's_sign": {"agree": 7, "disagree": 0}, "on_each_pair's_order": {"agree": 18, "disagree": 0, "too_close_to_tell": 3}, "mean_difference": -6.07, "mean_absolute_difference_as_percent_of_the_mean_size": 9.6, "mean_absolute_difference_in_changes_between_members_as_percent_of_their_mean_size": 6.7}}}, {"quantity": "the polarisation that reverses by the layered hexagonal structure, in μC/cm²", "methods_and_checks": ["DFT, from structures that the learned potential PET-MAD proposed. Each semilocal functional has its own relaxations, and any other method is a single point on those of r²SCAN+rVV10. The nearest checks against measurements follow, for r²SCAN+rVV10. The polarisation, against the remanent one of AlScN, AlBN, AlYN, AlGdN, GaScN and ZnMgO films: 7% off on 15 values (mark 10%); the changes are 37% off; 6 of 6 go the right way. This met our marks."], "members": [{"member": "B", "r²SCAN+rVV10": 123.3, "r²SCAN": 123.2, "PBEsol": 123.6, "LDA": 125.7}, {"member": "Y", "r²SCAN+rVV10": 103.2, "r²SCAN": 103.8, "PBEsol": 103.2, "LDA": 104.2}, {"member": "La", "r²SCAN+rVV10": 104.9, "r²SCAN": 104.7, "PBEsol": 104.4, "LDA": 106.1}, {"member": "Lu", "r²SCAN+rVV10": 106.3, "r²SCAN": 107.1, "PBEsol": 106.6, "LDA": 107.7}, {"member": "Gd", "r²SCAN+rVV10": 104.4, "r²SCAN": 104.8, "PBEsol": 104.4, "LDA": 105.6}, {"member": "In", "r²SCAN+rVV10": 117.4, "r²SCAN": 117.1, "PBEsol": 117.7, "LDA": 119.9}, {"member": "Al", "r²SCAN+rVV10": 120.6, "r²SCAN": 120.5, "PBEsol": 120.6, "LDA": 122.6}], "agreement": {"margin": 0.3, "all methods": {"on_each_member's_sign": {"agree": 7, "disagree": 0}, "on_each_pair's_order": {"agree": 20, "disagree": 0, "too_close_to_tell": 1}}, "r²SCAN against r²SCAN+rVV10": {"on_each_member's_sign": {"agree": 7, "disagree": 0}, "on_each_pair's_order": {"agree": 20, "disagree": 0, "too_close_to_tell": 1}, "mean_difference": 0.157, "mean_absolute_difference_as_percent_of_the_mean_size": 0.3, "mean_absolute_difference_in_changes_between_members_as_percent_of_their_mean_size": 5.1}, "PBEsol against r²SCAN+rVV10": {"on_each_member's_sign": {"agree": 7, "disagree": 0}, "on_each_pair's_order": {"agree": 20, "disagree": 0, "too_close_to_tell": 1}, "mean_difference": 0.0571, "mean_absolute_difference_as_percent_of_the_mean_size": 0.2, "mean_absolute_difference_in_changes_between_members_as_percent_of_their_mean_size": 3.1}, "LDA against r²SCAN+rVV10": {"on_each_member's_sign": {"agree": 7, "disagree": 0}, "on_each_pair's_order": {"agree": 21, "disagree": 0}, "mean_difference": 1.67, "mean_absolute_difference_as_percent_of_the_mean_size": 1.5, "mean_absolute_difference_in_changes_between_members_as_percent_of_their_mean_size": 7.3}}}]}